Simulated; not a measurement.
{"formula": "Li4CdSn2S7", "space_group": "Cc", "property": "relaxed structure and formation energy", "method": {"name": "r²SCAN", "program": "dft", "known_error": "On compounds other than oxides and halides in our tests, it missed measured formation enthalpies by 0.06 eV per atom and volumes by 1.6% on average. Its competing phases and elements may have used any of our builds. Put on one zero, their energies agreed within 0.13 meV per atom in nine of ten, but about one magnetic run in fifty ended in another state."}, "notes": ["A learned potential took the relaxation's first steps, and DFT finished it. No distortion of lower symmetry was looked for, except any that an order of spins or orbitals brings, so the crystal may be unstable against one.", "The values with spin–orbit coupling rest on a further run, with no atom moved. All the others leave it out.", "The hull is built from a list of measured and predicted phases of these elements, in the same method. Most of those were relaxed by a learned potential and then loosely by DFT, which in a few left the potential's cell as it was.", "A label such as Li1 counts that element's sites, in the structure's order.", "The formation energy is relative to bcc Li, hcp Cd, grey Sn and orthorhombic S₈.", "Our list of phases has no other structure of this formula, so none was compared.", "The gap in r²SCAN is typically 20 to 30% too narrow, by our tests."], "structure": {"cell": {"a": 17.572, "b": 6.957, "c": 10.38, "beta": 93.8}, "sites": [["Li", "4a", 0, 0.1595, 0], ["Li", "4a", 0.0677, 0.3175, 0.3545], ["Li", "4a", 0.2106, 0.3287, 0.07], ["Li", "4a", 0.3565, 0.3301, 0.7791], ["Cd", "4a", 0.2831, 0.1538, 0.4203], ["Sn", "4a", 0.1416, 0.1594, 0.701], ["Sn", "4a", 0.4269, 0.173, 0.1308], ["S", "4a", 0.0356, 0.3339, 0.7957], ["S", "4a", 0.1062, 0.1631, 0.1608], ["S", "4a", 0.1744, 0.3399, 0.5159], ["S", "4a", 0.2439, 0.1901, 0.8658], ["S", "4a", 0.3232, 0.3361, 0.2227], ["S", "4a", 0.3962, 0.1575, 0.5885], ["S", "4a", 0.461, 0.3361, 0.9443]], "relaxed_in": "r²SCAN", "before_relaxation": {"source": "a calculated one from the Open Quantum Materials Database", "space_group": "Cc", "cell": {"a": 17.581, "b": 6.94, "c": 10.387, "beta": 93.88}, "sites": [["Li", "4a", 0, 0.1602, 0], ["Li", "4a", 0.0661, 0.318, 0.3547], ["Li", "4a", 0.2094, 0.3275, 0.07], ["Li", "4a", 0.3564, 0.3293, 0.7787], ["Cd", "4a", 0.2824, 0.1548, 0.421], ["Sn", "4a", 0.1406, 0.1595, 0.7016], ["Sn", "4a", 0.4259, 0.174, 0.1307], ["S", "4a", 0.0345, 0.3344, 0.7982], ["S", "4a", 0.1051, 0.1656, 0.1613], ["S", "4a", 0.1727, 0.3424, 0.5153], ["S", "4a", 0.2439, 0.1924, 0.8668], ["S", "4a", 0.3214, 0.3387, 0.2222], ["S", "4a", 0.3962, 0.1602, 0.5889], ["S", "4a", 0.4604, 0.3382, 0.9435]]}}, "values": {"formation_energy_eV_per_atom": -1.033, "energy_above_hull_meV_per_atom": 0, "cohesive_energy_eV_per_atom": 3.5, "band_gap_eV": 2.59, "gap_is_direct": true, "least_direct_gap_eV": 2.59, "density_g_per_cm3": 3.16, "volume_Å3_per_atom": 22.61, "magnetic_order": "none", "formation_energy_with_spin_orbit_eV_per_atom": -1.031, "band_gap_with_spin_orbit_eV": 2.58, "least_direct_gap_with_spin_orbit_eV": 2.58, "dimensions_of_bonding": 3, "is_polar": true, "nearest_neighbours_Å": {"Sn–S": 2.36, "Li–S": 2.4, "Cd–S": 2.54}, "neighbours": {"Li1, Li2, Li3 and Li4": "4 S at 2.40 to 2.56 Å [LiS₄ tetrahedron, angles 104 to 113°]", "Cd": "4 S (1 at 2.54, 1 at 2.55 and 2 at 2.56 Å) [CdS₄ tetrahedron]", "Sn1 and Sn2": "4 S at 2.36 to 2.48 Å [SnS₄ tetrahedron, angles 103 to 116°]", "S1": "2 Sn at 2.48 Å and 2 Li at 2.55 and 2.56 Å", "S2 and S7": "1 Sn at 2.36 Å and 3 Li at 2.40 to 2.43 Å", "S3, S4, S5 and S6": "1 Sn at 2.40 to 2.41 Å, 2 Li at 2.43 to 2.46 Å and 1 Cd at 2.54 to 2.56 Å"}, "shortest_distances_of_other_pairs_Å": {"Li–Sn": 3.84, "Li–Li": 3.87, "Cd–Sn": 3.92, "Li–Cd": 3.92, "Sn–Sn": 3.97}, "lowest_mixture_of_other_formulas": [{"formula": "Li2CdSnS4", "space_group": "Pmn2_1", "share_of_atoms": 0.571, "formation_energy_eV_per_atom": -1.015, "structure_is_from": "the Materials Project"}, {"formula": "Li2SnS3", "space_group": "Cc", "share_of_atoms": 0.429, "formation_energy_eV_per_atom": -1.052, "structure_is_by_analogy": true}], "energy_above_that_mixture_meV_per_atom": -1}, "measured": ["Measured: band gap 2.59 eV (monoclinic).", "Measured: density 3.208 g/cm³ (monoclinic, X-ray density)."], "notes_on_the_results": {"notes": ["Through their 4 S, Li1 and Li2 each share corners with 6 Li (Li–S–Li 107 to 113°), 1 Cd and 5 Sn. Through their 4 S, Li3 and Li4 each share corners with 5 Li (Li–S–Li 107 to 114°), 3 Cd and 4 Sn. Through its 4 S, Cd shares corners with 8 Li and 4 Sn. Through its 4 S, each Sn shares corners with 9 Li, 2 Cd and 1 Sn (Sn–S–Sn 106°).", "The Li₂SnS₃ in the mixture lies 8 meV per atom below a measured form, which is in space group C2/c (COD 4002128).", "The relaxed crystal is itself among the listed phases, one from OQMD.", "No moments survive from a start with parallel spins.", "The band gap is direct, at Γ."]}, "run_times": {"relaxation_and_ground_state": ["The learned potential PET-MAD, first guess at the structure, which DFT may not use (28 atoms): 14 s on 4 vCPUs (AMD EPYC).", "r²SCAN single point, 2 runs (28 atoms): 23 s (72 k-points) and 35 s (24 k-points, spin-polarised) on 16 vCPUs (Intel Xeon).", "r²SCAN single point (28 atoms, 12 k-points): 25 s on 4 vCPUs (Intel Xeon).", "r²SCAN relaxation (28 atoms, 24 k-points, 6 steps): 24 s on 16 vCPUs (Intel Xeon).", "r²SCAN single point with band energies, 2 runs (28 atoms, 24 k-points): 23 s (bands at 5 k-points) and 47 s (bands at 51 k-points) on 16 vCPUs (Intel Xeon).", "r²SCAN+SOC single point with band energies (28 atoms, 12 k-points, bands at 10 k-points): 32 s on 16 vCPUs (Intel Xeon).", "Together these used 52 vCPU-minutes."]}}